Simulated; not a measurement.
{"formula": "Sr2MgZn7", "space_group": "P-4m2", "property": "phonon-limited electrical resistivity", "method": {"name": "Harmonic phonons and their coupling to the electrons by linear response in r²SCAN, without spin–orbit coupling, and then the Boltzmann equation, whose result our own script scales to the converged plasma energy", "program": "dft", "known_error": "In our tests it gave 0.35 to 1.6 times the measured resistivities of 37 compounds, and typically 0.85 times."}, "notes": ["Mg and Zn are ordered here on sites with like surroundings, over which a real sample may mix them at random. The resistivity is the ordered model's. Scattering by disorder is left out, and can far outweigh the phonons', so the disordered alloy's may be many times higher.", "The mesh of phonons stands for a supercell 11 Å wide. The electrons' smearing of 0.4 eV, with which the phonons were calculated, can hide a weak charge-density wave. For the sums over the Fermi surface, the phonons and their coupling were interpolated onto a much denser mesh.", "The resistivity that is given without an axis is the inverse of the conductivity's mean over directions, the mean free path is a mean too, and the plasma energy a root mean square.", "In our tests on 20 superconductors, λ in r²SCAN was typically 1.5 times the value inferred from experiment."], "values": {"resistivity_300K_microohm_cm": 21, "resistivity_by_axis_300K_microohm_cm": {"a": 18, "c": 28}, "resistivity_rise_300K_percent_per_K": 0.35, "resistivity_77K_microohm_cm": 4.3, "resistivity_of_8nm_wire_along_best_of_three_axes_300K_microohm_cm": 27, "current_weighted_mean_free_path_300K_nm": 5.8, "drude_lifetime_300K_fs": 6.9, "electronic_thermal_conductivity_by_wiedemann_franz_300K_W_per_m_K": 35, "plasma_energy_eV": 5.8, "plasma_energy_by_axis_eV": {"a": 6.2, "c": 5.1}, "root_mean_square_fermi_speed_1e6_m_per_s": 0.74, "states_of_both_spins_at_fermi_level_per_eV_per_atom": 0.5, "electron_phonon_coupling_lambda": 0.59, "transport_electron_phonon_coupling": 0.6, "phonon_energy_below_which_half_of_the_transport_coupling_lies_meV": 10, "phonon_energy_below_which_half_of_the_resistivity_at_77K_lies_meV": 8.9}, "structure": {"cell": {"a": 4.341, "c": 11.098}, "sites": [["Sr", "2g", 0, 0.5, 0.2626], ["Mg", "1a", 0, 0, 0], ["Zn", "1b", 0.5, 0.5, 0], ["Zn", "1c", 0.5, 0.5, 0.5], ["Zn", "1d", 0, 0, 0.5], ["Zn", "2g", 0, 0.5, 0.6224], ["Zn", "2g", 0, 0.5, 0.8538]], "relaxed_in": "r²SCAN", "starting_structure": "a calculated one from the Alexandria database"}, "ground_state": {"method": "r²SCAN", "program": "dft", "energy_above_hull_meV_per_atom": 21, "magnetic_order": "none"}, "notes_on_the_results": {"notes": ["In μΩ cm, the resistivity is 1207 times the transport coupling, λ_tr, over the square of the plasma energy in eV, times 0.98 for how fully 300 K excites the phonons, and times 0.99 for the rest: the current favours the states that scatter least, and the bands change within kT of the Fermi level. The rise with temperature and the value at 77 K are by Ziman's formula, which at 77 K lay 10 to 80% above the full Boltzmann equation in our tests.", "The wire is a square one along a, the best of three directions at right angles, whose walls scatter every electron diffusely. Wires in other directions may differ: in our two tests on cubic metals, they gave up to 7% more in NiAl, and about twice as much in ReO₃.", "The mean free path isn't scaled to the converged plasma energy, and its convergence with the mesh for the Fermi surface wasn't checked. With an eighth of the points on the mesh for the Fermi surface, the resistivity comes out within 1%, and changes by up to 3% along single directions, and the wire's differs by under 1%. The full mesh's density of states is within 3% of the converged one. The phonons' own mesh wasn't refined. The phonons were calculated directly at none of the wavevectors that would double the primitive cell, so an instability there could be missed."]}, "run_times": {"this_property": ["r²SCAN single point, 2 runs (10 atoms): 11 s (50 k-points) and 38 s (384 k-points) on 4 vCPUs (Intel Xeon).", "r²SCAN relaxation (10 atoms, 196 k-points, 4 steps): 9 s on 16 vCPUs (Intel Xeon).", "r²SCAN DFPT electron–phonon coupling with its ground state, Boltzmann resistivity and Eliashberg equations (10 atoms, 243 k-points, 9-point q-mesh, 4,608-point fine k- and q-mesh): 28 min on 60 vCPUs (Intel Xeon).", "Together these used 28 vCPU-hours."]}}